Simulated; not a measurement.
{"formula": "CaYCuTeSe2", "space_group": "Cmcm", "property": "point defect", "of": {"defect": "Te vacancy"}, "method": {"name": "HSE06 supercell at one k-point, with the atoms held where r²SCAN+rVV10 left them after a search in PBEsol, and corrected for its size", "program": "VASP 6.6.1, with our DFT code for the band gap and the permittivities, and pydefect 0.10.1 for the correction", "known_error": "Seven anion vacancies' levels were 0.5 eV from measured ones on average."}, "notes": ["Charges from +2 to 0 were calculated, in a supercell of 60 atoms whose images lie 11.1 Å apart. There, at one mean-value k-point, away from Γ, VASP relaxed six defect structures with PBEsol, and then, with r²SCAN+rVV10, the best at each charge that the defect held. A relaxation stops, often at its first step in the second functional, once it is predicted to gain under 4 meV more in the first or 8 meV in the second, and that gain is counted. One that runs out of steps may have up to 50 meV left. The size correction (after Kumagai and Oba) uses a static permittivity of 13.1 to 17.3 by axis.", "The remaining notes are on the crystal's structure and ground state.", "r²SCAN+rVV10 puts Cu's and Ag's filled d levels too high, so such a compound's gap is typically 0.6 to 1.1 eV too narrow, and can close."], "caution": "Some of these results are doubtful; see the notes after them.", "values": {"host_band_gap_eV": 1.47, "stable_charges": [2, 0], "further_charges_may_be_stable": true, "transition_levels": [{"charges": "+2/0", "above_valence_band_eV": 0.52, "below_conduction_band_eV": 0.94}]}, "structure": {"cell": {"a": 4.034, "b": 13.549, "c": 11.07}, "sites": [["Ca", "4c", 0, 0.2187, 0.25], ["Y", "4a", 0, 0, 0], ["Cu", "4c", 0, 0.5242, 0.25], ["Te", "4c", 0, 0.9013, 0.25], ["Se", "8f", 0, 0.3648, 0.5766]], "relaxed_in": "r²SCAN+rVV10", "starting_structure": "a calculated one from the Open Quantum Materials Database"}, "ground_state": {"method": "r²SCAN+rVV10", "program": "our DFT code", "energy_above_hull_meV_per_atom": 41, "magnetic_order": "none"}, "notes_on_the_results": {"notes": ["VASP then ran HSE06 on three of the defect's structures and on the perfect cell, with the atoms held. Those are the states that were stable in r²SCAN or might become so, and the hybrid hasn't tested any other charge. The valence-band top is the perfect cell's highest level, moved by r²SCAN's step from its k-point to the true top, and the gap of 1.5 eV is HSE06's by our DFT code. These values leave out spin–orbit coupling, which narrows the ground state's gap by 0.07 eV.", "As the Fermi level rises through the gap, the defect's charge goes from +2 to 0. (+2/0) lies 0.52 eV above the valence-band top and 0.94 eV below the conduction-band bottom. It takes more than one electron at once (negative U), and there the charge +1 lies 0.11 eV higher. No negative state was found to be stable in the gap.", "Counting from the valence-band top, the study from r²SCAN+rVV10's energies, in the same gap, has (+2/0) at 0.41 eV.", "At a charge of +2, its 2 nearest Cu (at first 2.62 Å away) move about 0.3 Å outwards, and its 2 nearest Y (at first 3.07 Å away) move about 0.1 Å outwards. At a charge of 0, its 2 nearest Cu (at first 2.62 Å away) move about 0.65 Å inwards, and its 2 nearest Y (at first 3.07 Å away) move by under 0.05 Å on average.", "No run was made at a negative charge, since the search stops where PBEsol shows no level of the defect's own for more electrons, so such a state isn't ruled out."]}, "run_times": {"this_property": ["Our DFT code, r²SCAN single point, 2 runs (12 atoms): 12 s (40 k-points) and 36 s (144 k-points) on 4 vCPUs (AMD EPYC).", "Our DFT code, r²SCAN single point with band energies, 2 runs (12 atoms, 40 k-points): 16 s (bands at 4 k-points) and 27 s (bands at 52 k-points) on 4 vCPUs (AMD EPYC).", "Our DFT code, HSE06 single point with band energies (12 atoms, 81 k-points, bands at 1 k-point): 2.6 min on 16 vCPUs (AMD EPYC).", "Our DFT code, r²SCAN single point with band energies (12 atoms, 96 k-points, bands at 4 k-points): 21 s on 4 vCPUs (Intel Xeon).", "Our DFT code, r²SCAN DFPT Γ-point phonons, permittivity and Born charges with their ground state (12 atoms, 96 k-points, further k-points of its own for the field's response): 2.7 min on 16 vCPUs (Intel Xeon).", "pydefect, finite-size charge corrections, 8 runs: 2 to 4 s each on 4 vCPUs, summing to 21 s.", "Its runs, timed or not, include those on the perfect crystal, and the semilocal search for the defect's structures."]}}